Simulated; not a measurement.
{"formula": "Np", "space_group": "Pnma", "property": "relaxed structure and formation energy", "method": {"name": "r²SCAN", "program": "dft", "known_error": "On elements in our tests, it missed measured volumes by 1.5% on average."}, "notes": ["A learned potential took the relaxation's first steps, and DFT finished it. No distortion of lower symmetry was looked for, except any that an order of spins or orbitals brings, so the crystal may be unstable against one.", "The values with spin–orbit coupling rest on a further run, with no atom moved. All the others leave it out.", "The hull is built from a list of measured and predicted phases of these elements, in the same method. Most of those were relaxed by a learned potential and then loosely by DFT, which in a few left the potential's cell as it was.", "In our tests the cohesive energies of Th to Cm missed by up to 1 eV per atom.", "The states at the Fermi level are averaged over about 0.1 eV.", "A label such as Np1 counts that element's sites, in the structure's order.", "Neptunium has no stable isotope, so this crystal is radioactive.", "DFT can miss strong correlation in the 5f bands of neptunium, so the real states at the Fermi level may be quite different."], "caution": "Some of these results are doubtful; see the notes after them.", "values": {"formation_energy_eV_per_atom": 0.0, "energy_above_hull_meV_per_atom": 0, "cohesive_energy_eV_per_atom": 4.36, "band_gap_eV": 0.0, "states_at_fermi_level_per_eV_per_atom": 1.97, "unenhanced_sommerfeld_coefficient_mJ_per_K2_per_mol_of_atoms": 4.65, "density_g_per_cm3": 21.66, "volume_Å3_per_atom": 18.17, "magnetic_order": "none", "band_gap_with_spin_orbit_eV": 0.0, "states_at_fermi_level_with_spin_orbit_per_eV_per_atom": 2.15, "dimensions_of_bonding": 3, "is_polar": false, "nearest_neighbours_Å": {"Np–Np": 2.45}, "neighbours": {"Np1": "14 Np (4 at 2.45 to 2.57 and 10 at 3.21 to 3.57 Å)", "Np2": "16 Np (4 at 2.45 to 2.57 and 12 at 3.21 to 3.56 Å)"}}, "measured": ["Measured at an unlisted temperature: a = 6.663 Å, b = 4.723 Å and c = 4.887 Å (Wyckoff, Crystal Structures, volume 1, 1963; COD 9008585). The relaxed volume is 5.5% smaller. In the measured cell, the relaxed fractional coordinates put every atom within 0.14 Å of its measured place.", "Measurements find no magnetic order (quoted by Vallejo et al., arXiv:2204.10444, 2022).", "The measured resistivity is 122 μΩ cm, at 295 K (quoted by Wikipedia).", "Measured: Sommerfeld coefficient 14 mJ/(K²·mol of atoms).", "Measured: Sommerfeld coefficient 12.4 mJ/(K²·mol of atoms).", "Measured: band gap 0 eV (a metal, no gap).", "Measured: cohesive energy 105 kcal/mol, or 4.55 eV per atom (heat of atomization at 298 K).", "Measured: cohesive energy 109 kcal/mol (enthalpy of atomisation at 298 K).", "Measured: cohesive energy 464.8 kJ/mol (atomization enthalpy at 298 K, not 0 K).", "Measured: density 20.5 g/cm³ (orthorhombic P, 298 K).", "Measured: density 20.25 g/cm³ (orthorhombic).", "Measured: density 20.45 g/cm³ (α, 293 K, X-ray).", "Measured: volume 19.22 Å³/atom (diffraction)."], "structure": {"cell": {"a": 6.581, "b": 4.632, "c": 4.769}, "sites": [["Np", "4c", 0.0491, 0.25, 0.2234], ["Np", "4c", 0.319, 0.25, 0.8704]], "relaxed_in": "r²SCAN", "before_relaxation": {"source": "a measured one from the Crystallography Open Database", "space_group": "Pnma", "cell": {"a": 6.663, "b": 4.723, "c": 4.887}, "sites": [["Np", "4c", 0.036, 0.25, 0.208], ["Np", "4c", 0.319, 0.25, 0.842]]}}, "notes_on_the_results": {"notes": ["Its volume ends 5% smaller than in the measured structure from which it began, which is beyond the usual error.", "The formation energy is relative to α-Np.", "Another structure of this formula, one from the Materials Project in space group I4/mmm, lies 16 meV per atom above the crystal.", "The relaxed crystal is itself among the listed phases, one from the Materials Project, and the Materials Project or the COD lists a sample in its space group.", "No lower state came from starting with parallel spins.", "Spin–orbit coupling's change in the states at the Fermi level is so large that it may come from a sharp peak in the density of states, and is then unreliable."]}, "run_times": {"relaxation_and_ground_state": ["r²SCAN single point, 4 runs (8 atoms): from 17 s (216 k-points, light settings) to 4.2 min (216 k-points, spin-polarised, light settings) on 4 vCPUs (AMD EPYC), summing to 6.8 min.", "r²SCAN single point, 2 runs (8 atoms, spin-polarised): 64 s (72 k-points) and 1.8 min (216 k-points, light settings) on 16 vCPUs (AMD EPYC).", "r²SCAN relaxation (8 atoms, 240 k-points, 9 steps): 86 s on 16 vCPUs (AMD EPYC).", "r²SCAN single point with band energies (8 atoms, 288 k-points, bands at 264 k-points): 28 s on 16 vCPUs (AMD EPYC).", "r²SCAN single point with density of states (8 atoms, 180 k-points, 1,440-point k-mesh for the density of states): 36 s on 16 vCPUs (AMD EPYC).", "r²SCAN+SOC single point with density of states (8 atoms, 180 k-points, 1,440-point k-mesh for the density of states): 4.6 min on 16 vCPUs (AMD EPYC).", "Together these used 3.1 vCPU-hours."]}}